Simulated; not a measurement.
{"formula": "Ni4P3S5", "space_group": "R3", "property": "magnetic ground state among collinear orders", "method": {"name": "r²SCAN", "program": "dft", "known_error": "On metals of V to Ni other than oxides and halides in our tests, it told rightly whether a magnet has a net moment or is an antiferromagnet in 82 of 96, made strong magnets' net moments 14% too large on average, and gave moments to 13 of 22 that have no magnetic order. Its competing phases and elements may have used any of our builds. Put on one zero, their energies agreed within 0.13 meV per atom in nine of ten, but about one magnetic run in fifty ended in another state."}, "notes": ["The moments are spins alone, and a site's is that within a sphere whose radius is about 0.4 of its atom's shortest bond.", "A label such as Ni1 counts that element's sites, in the structure's order.", "Moments that are too large can reverse the polarisation's sign, as they do in iron.", "In our tests r²SCAN made most magnetic metals' net moments too large, a few by over half. A weak moment can be several times too large, and even a large one may not be real."], "caution": "Some of these results are doubtful; see the notes after them.", "structure": {"cell": {"a": 7.913, "c": 9.594}, "sites": [["Ni", "3a", 0, 0, 0], ["Ni", "9b", -0.0006, 0.4929, 0.0049], ["P", "9b", 0.0202, 0.2567, 0.875], ["S", "3a", 0, 0, 0.3964], ["S", "3a", 0, 0, 0.6127], ["S", "9b", 0.0944, 0.6871, 0.8013]], "relaxed_in": "r²SCAN", "starting_structure": "a calculated one, made by putting other elements into a structure from the Materials Project or the Crystallography Open Database and relaxing it with the learned potential PET-OMat"}, "values": {"magnetic_order": "ferrimagnetic", "kind_of_order_is_decided_in_this_method": false, "net_moment_μB_per_formula_unit": 1.11, "magnetisation_T": 0.075, "site_moments_μB": {"Ni1": 0.13, "Ni2": [0.8, -0.8], "S1": 0.04, "S2": 0.03, "S3": [0.06, 0.0]}, "spin_polarisation_at_fermi_level_percent": -28, "list_of_orders": [{"order": "the ground state's order (spins opposed in 2/3 of the Ni2–Ni2 pairs at 3.88 Å and 2/3 at 3.97 Å)", "energy_meV_per_magnetic_atom": -28}, {"order": "spins opposed in 1/3 of the Ni2–Ni2 pairs at 3.88 Å and half at 3.97 Å", "energy_meV_per_magnetic_atom": -16.2}, {"order": "spins opposed in 1/3 of the Ni2–Ni2 pairs at 3.88 Å and 5/6 at 3.97 Å", "energy_meV_per_magnetic_atom": -15.0}, {"order": "spins opposed in 2/3 of the Ni2–Ni2 pairs at 3.88 Å and 1/3 at 3.97 Å", "energy_meV_per_magnetic_atom": -9.5}, {"order": "spins opposed in all of the Ni2–Ni2 pairs at 3.88 Å and half at 3.97 Å", "energy_meV_per_magnetic_atom": -2.3}, {"order": "parallel spins on Ni2 with Ni1 opposed", "energy_meV_per_magnetic_atom": 0}]}, "ground_state": {"method": "r²SCAN", "program": "dft", "energy_above_hull_meV_per_atom": 54}, "notes_on_the_results": {"notes": ["By their coarse meshes of k-points, the list's energies can be several meV off.", "The polarisation is averaged over about 0.1 eV, and is negative since it favours the minority spin.", "The magnetic order is undecided, since most of the net moment is that of Ni spins, alone or in chains or layers, on which the other spins' couplings largely cancel, and no order was obtained that differs only in that these alternate. The values are for the one that ends lowest. Spins are opposed in 2/3 of the Ni2–Ni2 pairs at 3.88 Å and in 2/3 at 3.96 Å.", "This is the lowest state found from ten collinear starts. The list's distances and energies, per magnetic atom, are from rougher runs with fewer k-points, on the structure relaxed from parallel spins. With the two compared states relaxed and with the full k-points, this state lies 28 meV per magnetic atom below the state whose large Ni spins are parallel. The list leaves out further states, from −6.7 up. The atoms that count as magnetic here are 3/4 of the Ni.", "By our own fit to the orders' energies, the couplings compete. So a non-collinear order, which this search leaves out, is likely to be lower.", "In its magnetic order, a distortion strains the crystal by up to 0.3%, which is averaged out in the structure that is given."]}}